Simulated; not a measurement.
{"formula": "MgCu2", "space_group": "Fd-3m", "property": "relaxed structure and ground state", "method": {"name": "optB86b-vdW", "program": "VASP 6.6.1", "in_general": "The crystal is relaxed with density functional theory in VASP, a plane-wave PAW code, using optB86b-vdW, a nonlocal van der Waals functional, with spin. DFT starts from a learned potential's guess (PET-MAD or PET-OMat) where that lies near the starting structure, and from the starting structure too where the guess goes far. A few collinear magnetic orders are tried wherever a moment survives, and the relaxation keeps the starting symmetry unless such an order lowers it. All this is at 0 K, for perfectly ordered crystals, without zero-point energy, spin–orbit coupling or a Hubbard U. VASP gives the energies, forces and stresses, and our own optimiser moves the atoms and the cell, with the stress corrected for the finite cutoff."}, "structure": {"origin_choice": 2, "cell": {"a": 6.998}, "sites": [["Mg", "8a", 0.125, 0.125, 0.125], ["Cu", "16d", 0.5, 0.5, 0.5]], "relaxed_in": "optB86b-vdW", "starting_structure": "a measured one from the Crystallography Open Database", "before_relaxation": {"space_group": "Fd-3m", "origin_choice": 2, "cell": {"a": 7.021}, "sites": [["Mg", "8a", 0.125, 0.125, 0.125], ["Cu", "16d", 0.5, 0.5, 0.5]]}}, "values": {"volume_Å3_per_atom": 14.28, "density_g_per_cm3": 5.87, "formation_energy_eV_per_atom": -0.138, "band_gap_eV": 0.0, "magnetic_order": "none"}, "measured": ["Measured at an unlisted temperature: a = 7.021 Å (Zeitschrift für Metallkunde 43, 396, 1952; COD 1524810). The relaxed volume is 1.0% smaller."], "notes_on_the_results": {"notes": ["Relaxed MgCu₂: space group Fd-3m, 6 atoms in the primitive cell, 14.28 Å³ per atom, 5.87 g/cm³", "Neighbours: Mg has 12 Cu at 2.90 Å and 4 Mg at 3.03 Å. Cu has 6 Cu at 2.47 Å and 6 Mg at 2.90 Å [icosahedron].", "Formation energy: −0.138 eV per atom, from hcp Mg (space group P6_3/mmc) and fcc Cu (space group Fm-3m).", "Magnetism: no moments. No lower state came from starting with parallel spins.", "Band gap (optB86b-vdW): none, so it is a metal. The density of states at the Fermi level, averaged over about 0.1 eV, is 0.39 per eV per atom."]}, "run_times": {"this_calculation": ["VASP, optB86b-vdW single point, 4 runs (6 atoms): from 24 s (4×4×4 k-mesh, spin-polarised, light settings) to 37 s (8×8×8 k-mesh) on 16 vCPUs, summing to 2.1 min.", "The learned potential PET-OMat, finite-difference Hessian to precondition DFT's relaxation (6 atoms): 9 s on 4 vCPUs (AMD EPYC).", "VASP, optB86b-vdW relaxation (6 atoms, 6×6×6 k-mesh, 3 steps): 44 s on 16 vCPUs (AMD EPYC).", "VASP, optB86b-vdW single point with band energies (6 atoms, 8×8×8 k-mesh, bands at 68 k-points): 55 s on 16 vCPUs (AMD EPYC).", "Together these used 60 vCPU-minutes."]}}